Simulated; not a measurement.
{"formula": "C12H10N2O4SZn", "space_group": "C2/c", "property": "refractive index and optical absorption", "method": {"name": "r²SCAN+rVV10 by independent particles, moved to HSE06's gap, without excitons, local fields, phonons or spin–orbit coupling", "program": "dft", "known_error": "In our tests on 54 crystals with direct gaps over 1.2 eV, it missed the refractive index measured below the gap by 3% on average, while Abbe numbers were about a quarter too high, and absorption near the edge was often only half the measured."}, "notes": ["Local fields would lower the index and the absorption most for light polarised perpendicular to its layers. In our tests on four layered semiconductors, that index less the one within the layers was 0.2 to 0.6 too high, so a large birefringence may be half the real one, and a small one many times too small or of the wrong sign.", "The onsets share the error of HSE06's gap. In our tests on 150 semiconductors to which it gave 1 to 4 eV, HSE06 missed the measured gap by 0.3 eV on average, and was up to about 1 eV too narrow in ionic ones.", "Coordinates of k are in the reciprocal axes of the conventional cell.", "The remaining notes are on the crystal's structure and ground state.", "The gap in r²SCAN+rVV10 is typically 20 to 30% too narrow, by our tests."], "structure": {"cell": {"a": 4.86, "b": 15.242, "c": 16.127, "beta": 95.12}, "sites": [["N", "8f", 0.1329, 0.1046, 0.1571], ["H", "8f", -0.0008, 0.2122, 0.8627], ["H", "8f", 0.0831, 0.0006, 0.0754], ["H", "8f", 0.1285, 0.433, 0.0291], ["H", "8f", 0.1729, 0.3197, 0.4325], ["H", "8f", 0.2025, 0.2162, 0.2299], ["Zn", "4e", 0, 0.0336, 0.25], ["C", "8f", 0.0257, 0.3188, 0.9532], ["C", "8f", 0.0858, 0.2757, 0.8802], ["C", "8f", 0.1593, 0.3989, 0.9716], ["C", "8f", 0.167, 0.2848, 0.4911], ["C", "8f", 0.177, 0.0648, 0.0851], ["C", "8f", 0.2543, 0.3159, 0.8275], ["O", "8f", 0.183, 0.3662, 0.3074], ["O", "8f", 0.1712, 0.4767, 0.1988], ["S", "4e", 0, 0.4179, 0.25]], "relaxed_in": "r²SCAN+rVV10", "starting_structure": "a measured one from the Crystallography Open Database"}, "values": {"refractive_index_at_long_wavelengths": 1.88, "electronic_permittivity": 3.54, "refractive_index_at_589_nm": 2.01, "refractive_index_at_589_nm_by_polarisation": {"at 43° from c": 1.72, "along b": 2.0, "at 38° from a": 2.26}, "birefringence_at_long_wavelengths": 0.386, "birefringence_at_589_nm": 0.541, "abbe_number": 7.1, "onset_of_direct_absorption_at_1_per_μm_eV": 3.16, "onset_above_band_gap_eV": 0.0, "onset_of_direct_absorption_at_10_per_μm_eV": 3.16, "direct_absorption_at_589_nm_per_μm": 0, "efficiency_of_an_ideal_solar_cell_0.5_μm_thick_by_direct_absorption_percent": 3.1}, "ground_state": {"method": "r²SCAN+rVV10", "program": "dft", "energy_above_hull_meV_per_atom": 241, "magnetic_order": "none"}, "notes_on_the_results": {"notes": ["Every transition is moved up by 0.65 eV, which makes the least direct gap 3.16 eV, as in HSE06. That is also its band gap.", "The transition across r²SCAN+rVV10's least direct gap, at the zone-boundary point k = (0.5, 0.5, −0.5), is allowed: its Kane energy 2|p|²/m is 1.24 eV, as a mean over polarisations. Another strong transition lies only 0.07 eV higher, and isn't counted.", "Some polarisation reaches 1 per μm at 3.16 eV, and at 3.51 eV all of them do, a spread of 0.34 eV. The first polarisation lies at 22° from a and the last at 38° from c, 79° apart.", "Up to 10 eV, the mean ε₂, smoothed, has 5 peaks, of which the lowest in energy and the most prominent are 4.7 at 3.3 eV, 1.7 at 4.4 eV, 2.4 at 5.9 eV and 1.7 at 7.3 eV.", "Sunlight (AM1.5G) offers 1.2 mA/cm² above the band gap of 3.16 eV, of which a film 500 nm thick on a mirror, with no reflection at its front, absorbs 1.2. With only the radiative loss of a perfect absorber with that gap, a film's efficiency would be 3.1%."]}, "run_times": {"this_property": ["HSE06 single point with band energies (60 atoms, 20 k-points, bands at 4 k-points): 37 s on 32 vCPUs (AMD EPYC).", "r²SCAN+rVV10 single point with independent-particle optics, 2 runs (60 atoms, 40 k-points): 33 s (1 k-point for the optics, 84 empty bands) and 9.7 min (145 empty bands) on 16 vCPUs (AMD EPYC).", "Together these used 3.1 vCPU-hours."]}}